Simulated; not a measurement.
{"formula": "Ce3VO6", "space_group": "R-3", "property": "magnetic ground state among collinear orders", "method": {"name": "r²SCAN+U (U = 1 eV on Ce and 1 eV on V)", "program": "dft", "known_error": "On oxides and halides with a U in our tests, it told rightly whether a magnet has a net moment or is an antiferromagnet in 158 of 184, missed measured ordered moments by 0.3 μB on average, and gave an order to 10 of 11 that really have none."}, "notes": ["The moments are spins alone, and a site's is that within a sphere whose radius is about 0.4 of its atom's shortest bond.", "A label such as V1 counts that element's sites, in the structure's order.", "The polarisation is averaged over about 0.1 eV.", "The electrons with a U may settle in several states, and this is the lowest that a search found in this cell. The moment on Ce is the spin alone, without the orbital moment, which opposes the spin and is usually larger."], "caution": "Some of these results are doubtful; see the notes after them.", "values": {"magnetic_order": "ferromagnetic", "kind_of_order_is_decided_in_this_method": false, "net_moment_μB_per_formula_unit": 5.0, "magnetisation_T": 0.39, "site_moments_μB": {"Ce": 0.82, "V1": 1.98, "V2": 1.63}, "spin_polarisation_at_fermi_level_percent": 100, "whole_band_gap_of_the_insulating_spin_eV": 4.56, "list_of_orders": [{"order": "parallel spins", "energy_meV_per_magnetic_atom": 0}, {"order": "spins opposed in all of the V1–V2 pairs at 5.28 Å, 1/3 at 6.01 Å and none of the Ce–Ce pairs at 3.60 Å", "energy_meV_per_magnetic_atom": 2.6}, {"order": "spins opposed in none of the V1–V2 pairs at 5.28 Å, none at 6.01 Å and 1/3 of the Ce–Ce pairs at 3.60 Å", "energy_meV_per_magnetic_atom": 3.4}, {"order": "Ce opposed to V", "energy_meV_per_magnetic_atom": 16.9}]}, "structure": {"cell": {"a": 9.953, "c": 10.561}, "sites": [["Ce", "18f", 0.0448, 0.2662, 0.1898], ["V", "3a", 0, 0, 0], ["V", "3b", 0, 0, 0.5], ["O", "18f", 0.0295, 0.192, 0.8926], ["O", "18f", 0.0356, 0.1981, 0.4007]], "relaxed_in": "r²SCAN+U (U = 1 eV on Ce and 1 eV on V)", "starting_structure": "a calculated one from the Alexandria database"}, "ground_state": {"method": "r²SCAN+U", "program": "dft", "energy_above_hull_meV_per_atom": 71}, "notes_on_the_results": {"notes": ["By their coarse meshes of k-points, the list's energies can be several meV off.", "The magnetic order is undecided, since the lowest states are too close to rank with confidence. One of them has opposed spins and no net moment, and the values are for another.", "This is the lowest state found from 30 collinear starts. The list's distances and energies, per Ce or V atom, are from rougher runs with fewer k-points, on the structure relaxed from parallel spins. With the two compared states relaxed and with the full k-points, the best other state lies 1.2 meV per Ce or V atom higher. The list leaves out further states, from +3.5 up.", "The V ions lie on a symmetry axis and, by a rough count from the net moment, may have their d level partly filled, and no run started from a Jahn–Teller distortion that alternates from ion to ion. So r²SCAN+U could have missed a gap that needs such a distortion, or an order of the orbitals or charges.", "It is a half-metal, with its gap in the minority spin.", "The crystal comes out as a metal with its U, which suits insulators: a U favours moments, and an order of charges or orbitals that would open a gap can be missed."]}}